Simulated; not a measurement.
{"material": "I4/mmm Pt₂Si(100) on Cmcm BaCu₄S₃(011)", "family": "metals on semiconductors and insulators", "design": {"substrate": "BaCu4S3", "film": "Pt2Si", "fit": 1}, "method": "One abrupt interface between two stoichiometric slabs in vacuum, at 0 K, with the film strained to the substrate. Indices are on the axes of each space group's standard setting. Each crystal was relaxed beforehand in r²SCAN+rVV10 in VASP. The learned potential PET-MAD ranked its faces and endings, and with D3 chose the arrangement, and but for magnetic metals and some other magnets set the film's thinning and inner displacements and each slab's far face, which DFT holds as they are. r²SCAN+rVV10 in our DFT code (PAW, 480 eV, dipole correction) relaxed up to 6 Å on each side of the interface, and the same atoms of each slab alone, for up to three pairs of endings. The values are those of the pair with the highest work of separation less the cost of its two cuts, which is the potential's less what the bare slabs gain in DFT. Band edges are those of the unstrained bulk crystals in HSE06, plus any spin–orbit shift from r²SCAN in VASP, lined up by the atoms' potentials in each slab's middle, and followed to the interface along any field there.", "check_against_measurements": {"summary": "The barriers were compared with published measurements on 249 pairs, whatever face was measured and with a pair's two barriers related by its measured gap, and were 0.45 eV off for electrons and 0.53 for holes (root mean square), with the largest misses on wide gaps. Their differences between two substrates under one metal beat predicting none, though for electrons only narrowly without the gaps of over 5 eV, but those between two metals on one substrate didn't: they were 0.44 eV off against 0.38, though 70% of those measured at 0.2 eV or more had the right sign. The works were compared with those of 62 pairs, mostly from liquid drops on ceramics or glass and then raised by 28% (the median by which the solid metals' calculated surface energies exceed their liquids' measured surface tensions), and were 0.76 J/m² too high on average, most of all on nitrides, SiC and diamond, and their differences were worse than predicting none (1.04 against 0.54 J/m²). The dipole is unchecked. Where two metals' barriers were calculated to differ by 0.65 eV or more, the measured difference was typically a third of that, so a ranking of metals is the calculation's, and may not hold in real contacts. The 25 electron barriers that were calculated at 0.6 eV or less, with 1.5 eV or more for holes, were 0.5 eV too low on average. About a fifth of the library was added after this comparison: most of its magnets, ordered alloys and semimetals, every crystal of over 24 atoms, and those with Pr, Nd or a noble gas. Eleven electron barriers with those metals, seven of them Cr's, were then 0.77 eV off, or 0.43 without Cr on BN, which was 2.2 eV too low. Three more were stopped unfinished.", "properties": {"electron barrier": {"bar": "missed, with an error in a change of substrate of 0.63 eV, against a bar of 0.40 and 1.31 for predicting no change", "least_change_taken_as_resolved": "0.65 eV"}, "hole barrier": {"bar": "missed, with an error in a change of substrate of 0.80 eV, against a bar of 0.40 and 1.71 for predicting no change", "least_change_taken_as_resolved": "0.8 eV"}}, "failed": {"a barrier's change between two metals on one substrate": "an error of 0.44 eV, against a bar of 0.40 and 0.38 for predicting no change", "work of separation": "an error in a change of 1.04 J/m², against a bar of 0.45 and 0.54 for predicting no change"}}, "known_limit": "Against measurements of liquid metals on crystals with a gap, this method's works of separation did worse than predicting no change. They are those of ideal, clean faces, and can be many times the measured ones, above all on diamond, SiC and nitrides. Our DFT code often warns that a k-mesh, which is shifted off Γ, lacks the crystal's symmetry. For 107 bulk crystals with that warning, the HSE06 gaps were within 0.1 eV of VASP's. Its effect on the slabs is untested.", "warnings": ["Nothing tests how far the two crystals would react in time, or whether this interface could be grown. Other faces, endings or oxygen contents can give very different values."], "caution": "Some of these results are doubtful; see the notes after them.", "substrate": {"formula": "BaCu4S3", "space_group": "Cmcm", "lattice_lengths_A": [3.927, 14.27, 10.082], "face": "(011)", "cells_in_the_ending": 1, "outer_planes_before_relaxing": "S₂, Cu₃S at 0.7 Å, Cu at 1.1 Å, Ba₂ at 1.7 Å", "on_the_relaxed_bare_face": "each element's outermost atom lies at a depth of 0.0 Å for S, 0.1 Å for Cu and 1.5 Å for Ba", "hse06_gap_eV": 0.87, "r2scan_rvv10_gap_without_spin_orbit_coupling_eV": 0.17, "spin_orbit_coupling_included": true, "bare_ionisation_energy_eV": 4.95, "bare_electron_affinity_eV": 4.09}, "film": {"formula": "Pt2Si", "space_group": "I4/mmm", "lattice_lengths_A": [3.938, 3.938, 5.954], "face": "(100)", "cells_in_the_ending": 1, "outer_planes_before_relaxing": "Pt₂Si, Pt₂Si at 2.0 Å", "on_the_relaxed_bare_face": "each element's outermost atom lies at a depth of 0.0 Å for Si and 0.1 Å for Pt", "note": "The lattice lengths are the unstrained crystal's, and the bare levels the strained film's.", "bare_work_function_eV": 5.33}, "fit": "3 cells of Pt₂Si(100) on 1 of BaCu₄S₃(011), with [010] along [100], in 68.6 Å² and 150 atoms; the film is strained by −0.3% and −2.2% in the plane and +1.8% along its normal", "values": {"electron_barrier_eV": 0.39, "hole_barrier_eV": 0.47, "work_of_separation_J_per_m2": 1.47, "shortest_distance_across_A": 2.39, "interface_dipole_eV": 0.85}, "standard_errors": {"electron_barrier_eV": 0.2, "hole_barrier_eV": 0.2, "interface_dipole_eV": 0.2}, "definitions": {"electron_barrier_eV": "The substrate's conduction edge less the Fermi level.", "hole_barrier_eV": "The Fermi level less the substrate's valence edge.", "work_of_separation_J_per_m2": "The energy to part the interface into two relaxed slabs, with the film still strained.", "shortest_distance_across_A": "The shortest distance between an atom of the substrate and one of the film.", "interface_dipole_eV": "How far joining raises the film's levels against the substrate's, from where a common vacuum level puts them.", "standard_errors": "Rough allowances for tied endings, a field in a slab, charge in r²SCAN's bands or a semimetal's gap on the k-mesh. They aren't statistical, and leave out the method's own error."}, "search": ["the learned potential PET-MAD, with D3's dispersion, relaxed 32 placings, and has a work of separation of 1.53 J/m² for this one", "BaCu₄S₃ ends, before relaxing and in one cell of its face, in S₂, Cu₃S at 0.7 Å, Cu at 1.1 Å, Ba₂ at 1.7 Å", "Pt₂Si ends, before relaxing and in one cell of its face, in Pt₂Si, Pt₂Si at 2.0 Å"], "other_endings": [], "bonding": "shortest distance across 2.39 Å (Pt–S, the film's atom first); contacts within 1.17 times their covalent radii and 0.7 Å of both atoms' shortest: Pt–S 4.4 per nm² at 2.39–2.59 Å, Si–Cu 2.9 per nm² at 2.40–2.45 Å, Pt–Cu 14.6 per nm² at 2.61–3.06 Å", "structure": {"cell_A": [[3.927, 0.0, 0.0], [0.0, 17.473, 0.0], [0.0, 0.0, 50.4]], "symbols": "S S Cu Cu Cu S Cu Ba Ba Cu S Cu Cu Cu S S S S Cu Cu Cu S Cu Ba Ba Cu S Cu Cu Cu S S S S Cu Cu Cu S Cu Ba Ba Cu S Cu Cu Cu S S S S Cu Cu Cu S Cu Ba Ba Cu S Cu Cu Cu S S S S Cu Cu Cu S Cu Ba Ba Cu S Cu Cu Cu S S S S Cu Cu Cu S Cu Ba Ba Cu S Cu Cu Cu S S Pt Pt Si Pt Pt Si Pt Pt Si Pt Pt Si Pt Pt Si Pt Pt Si Pt Pt Si Pt Pt Si Pt Pt Si Pt Pt Si Pt Pt Si Pt Pt Si Pt Pt Si Pt Pt Si Pt Pt Si Pt Pt Si Pt Pt Si Pt Pt Si", "substrate_atoms": 96, "positions_from_the_learned_potential_A": [[1.96, 13.08, 7.43], [3.93, 16.68, 7.37], [1.96, 15.53, 7.45], [0.03, 6.08, 8.03], [2.01, 4.53, 8.57], [0.04, 3.87, 7.84], [3.92, 14.07, 7.55], [1.97, 1.14, 8.9], [1.99, 10.48, 9.21], [0.0, 15.84, 9.51], [0.03, 7.96, 9.09], [1.99, 6.91, 9.7], [0.06, 4.93, 10.16], [1.96, 13.91, 9.56], [0.02, 12.42, 10.62], [1.97, 15.87, 10.66], [0.01, 1.51, 11.32], [2.01, 5.19, 11.4], [3.89, 3.59, 12.12], [1.98, 12.67, 11.87], [0.01, 10.68, 12.11], [1.97, 9.51, 12.25], [1.96, 1.69, 12.45], [0.0, 7.23, 13.01], [3.93, 16.04, 13.06], [1.96, 4.11, 13.62], [1.96, 13.68, 13.86], [3.93, 12.59, 13.98], [1.96, 10.88, 14.07], [0.0, 2.18, 14.1], [1.96, 0.77, 14.62], [0.0, 4.36, 14.69], [1.96, 7.27, 15.5], [0.0, 10.86, 15.57], [1.96, 9.45, 16.1], [0.0, 0.75, 16.12], [1.96, 16.51, 16.21], [0.0, 15.41, 16.33], [0.0, 7.51, 16.57], [1.96, 13.06, 17.13], [1.96, 4.4, 17.18], [3.93, 9.94, 17.74], [0.0, 2.04, 17.97], [1.96, 0.95, 18.1], [3.93, 16.71, 18.19], [1.96, 8.01, 18.21], [0.0, 6.6, 18.74], [1.96, 10.18, 18.81], [0.0, 13.1, 19.61], [1.96, 16.68, 19.69], [3.93, 15.27, 20.21], [1.96, 6.57, 20.24], [0.0, 4.86, 20.32], [1.96, 3.77, 20.45], [1.96, 13.34, 20.69], [0.0, 1.41, 21.24], [3.93, 10.22, 21.3], [1.96, 15.77, 21.86], [1.96, 7.87, 22.09], [3.93, 6.77, 22.22], [1.96, 5.06, 22.3], [0.0, 13.84, 22.33], [1.96, 12.42, 22.85], [0.0, 16.01, 22.93], [1.96, 1.45, 23.73], [0.0, 5.04, 23.81], [1.96, 3.63, 24.33], [0.0, 12.4, 24.36], [1.96, 10.69, 24.44], [0.0, 9.6, 24.57], [0.0, 1.7, 24.8], [1.96, 7.24, 25.36], [1.96, 16.05, 25.42], [0.04, 4.13, 25.9], [3.9, 13.71, 26.25], [1.97, 12.62, 26.36], [0.11, 10.85, 26.39], [1.97, 1.86, 26.88], [3.9, 0.59, 26.86], [2.01, 4.15, 26.94], [0.02, 7.38, 27.85], [1.63, 11.01, 28.04], [3.16, 9.41, 28.22], [1.21, 0.13, 28.71], [3.36, 16.18, 30.44], [1.44, 15.49, 29.44], [1.94, 7.32, 28.98], [3.52, 12.99, 29.54], [0.12, 4.09, 29.34], [1.23, 9.69, 29.97], [2.12, 1.77, 29.95], [0.15, 1.16, 30.89], [1.35, 15.79, 31.87], [0.29, 7.32, 30.96], [2.18, 5.97, 30.8], [3.22, 9.92, 31.01], [1.31, 17.29, 42.93], [1.31, 14.49, 42.94], [3.27, 15.89, 43.03], [3.28, 14.43, 40.96], [3.28, 17.35, 40.96], [1.31, 1.33, 41.07], [1.31, 17.36, 38.98], [1.31, 14.42, 38.98], [3.28, 15.89, 39.0], [3.28, 14.45, 37.0], [3.29, 17.33, 37.0], [1.32, 1.33, 37.0], [1.33, 17.33, 35.02], [1.33, 14.44, 35.01], [3.29, 15.87, 34.95], [3.3, 14.41, 32.93], [3.27, 17.26, 32.95], [1.33, 1.25, 32.99], [1.31, 11.46, 42.93], [1.31, 8.66, 42.94], [3.27, 10.07, 43.03], [3.28, 8.61, 40.96], [3.28, 11.53, 40.96], [1.31, 12.98, 41.07], [1.31, 11.54, 38.98], [1.31, 8.6, 38.98], [3.28, 10.07, 39.0], [3.28, 8.63, 37.01], [3.28, 11.52, 36.99], [1.32, 12.99, 36.99], [1.32, 11.57, 34.97], [1.33, 8.68, 35.08], [3.29, 10.13, 34.95], [3.3, 8.64, 33.05], [3.3, 11.61, 32.86], [1.34, 13.01, 32.96], [1.31, 5.64, 42.93], [1.31, 2.84, 42.94], [3.27, 4.24, 43.03], [3.28, 2.78, 40.96], [3.28, 5.7, 40.96], [1.31, 7.15, 41.07], [1.31, 5.71, 38.98], [1.31, 2.77, 38.98], [3.28, 4.24, 39.0], [3.28, 2.8, 36.99], [3.25, 5.67, 36.98], [1.3, 7.14, 36.99], [1.27, 5.66, 35.01], [1.31, 2.75, 35.01], [3.25, 4.2, 34.88], [3.28, 2.65, 33.01], [3.29, 5.71, 32.99], [1.34, 7.22, 33.16]], "relaxed_positions_A": [[1.96, 13.08, 7.43], [3.93, 16.68, 7.37], [1.96, 15.53, 7.45], [0.03, 6.08, 8.03], [2.01, 4.53, 8.57], [0.04, 3.87, 7.84], [3.92, 14.07, 7.55], [1.97, 1.14, 8.9], [1.99, 10.48, 9.21], [0.0, 15.84, 9.51], [0.03, 7.96, 9.09], [1.99, 6.91, 9.7], [0.06, 4.93, 10.16], [1.96, 13.91, 9.56], [0.02, 12.42, 10.62], [1.97, 15.87, 10.66], [0.01, 1.51, 11.32], [2.01, 5.19, 11.4], [3.89, 3.59, 12.12], [1.98, 12.67, 11.87], [0.01, 10.68, 12.11], [1.97, 9.51, 12.25], [1.96, 1.69, 12.45], [0.0, 7.23, 13.01], [3.93, 16.04, 13.06], [1.96, 4.11, 13.62], [1.96, 13.68, 13.86], [3.93, 12.59, 13.98], [1.96, 10.88, 14.07], [0.0, 2.18, 14.1], [1.96, 0.77, 14.62], [0.0, 4.36, 14.69], [1.96, 7.27, 15.5], [0.0, 10.86, 15.57], [1.96, 9.45, 16.1], [0.0, 0.75, 16.12], [1.96, 16.51, 16.21], [0.0, 15.41, 16.33], [0.0, 7.51, 16.57], [1.96, 13.06, 17.13], [1.96, 4.4, 17.18], [3.93, 9.94, 17.74], [0.0, 2.04, 17.97], [1.96, 0.95, 18.1], [3.93, 16.71, 18.19], [1.96, 8.01, 18.21], [0.0, 6.6, 18.74], [1.96, 10.18, 18.81], [0.0, 13.1, 19.61], [1.96, 16.68, 19.69], [3.93, 15.27, 20.21], [1.96, 6.57, 20.24], [0.0, 4.86, 20.32], [1.96, 3.77, 20.45], [1.96, 13.34, 20.69], [0.0, 1.41, 21.24], [3.93, 10.22, 21.3], [1.96, 15.77, 21.86], [1.96, 7.87, 22.09], [3.93, 6.77, 22.22], [1.96, 5.06, 22.3], [0.0, 13.84, 22.33], [1.96, 12.42, 22.85], [0.0, 16.01, 22.93], [1.96, 1.45, 23.73], [0.0, 5.04, 23.81], [1.96, 3.63, 24.33], [0.0, 12.4, 24.36], [1.96, 10.69, 24.44], [0.0, 9.6, 24.57], [0.0, 1.7, 24.8], [1.96, 7.24, 25.36], [1.96, 16.05, 25.42], [0.04, 4.08, 25.9], [3.91, 13.69, 26.27], [1.98, 12.59, 26.36], [0.1, 10.87, 26.38], [1.93, 1.86, 26.89], [3.89, 0.59, 26.86], [2.01, 4.16, 26.91], [0.02, 7.33, 27.82], [1.64, 10.96, 28.04], [3.22, 9.39, 28.25], [1.18, 0.09, 28.71], [3.35, 16.16, 30.47], [1.43, 15.47, 29.48], [1.94, 7.33, 28.97], [3.53, 12.96, 29.57], [0.09, 4.1, 29.3], [1.24, 9.65, 29.99], [2.03, 1.77, 29.92], [0.07, 1.22, 30.92], [1.34, 15.76, 31.89], [0.26, 7.29, 30.98], [2.17, 5.99, 30.79], [3.23, 9.88, 31.01], [1.31, 17.3, 42.98], [1.31, 14.5, 42.98], [3.27, 15.9, 43.07], [3.28, 14.44, 41.0], [3.28, 17.36, 41.0], [1.31, 1.34, 41.12], [1.31, 17.37, 39.03], [1.31, 14.43, 39.03], [3.28, 15.9, 39.04], [3.28, 14.47, 37.03], [3.29, 17.34, 37.03], [1.32, 1.33, 37.02], [1.33, 17.35, 35.03], [1.33, 14.45, 35.02], [3.29, 15.88, 34.98], [3.3, 14.39, 32.97], [3.26, 17.24, 32.96], [1.33, 1.25, 32.96], [1.31, 11.47, 42.98], [1.31, 8.67, 42.98], [3.27, 10.08, 43.07], [3.28, 8.62, 41.0], [3.28, 11.54, 41.0], [1.31, 12.99, 41.12], [1.31, 11.55, 39.03], [1.31, 8.61, 39.03], [3.28, 10.08, 39.04], [3.28, 8.64, 37.05], [3.28, 11.55, 37.03], [1.32, 13.01, 37.02], [1.32, 11.56, 35.02], [1.32, 8.66, 35.1], [3.28, 10.13, 35.01], [3.28, 8.66, 33.07], [3.3, 11.61, 32.94], [1.34, 12.99, 33.0], [1.31, 5.65, 42.98], [1.31, 2.85, 42.98], [3.27, 4.25, 43.07], [3.28, 2.79, 41.0], [3.28, 5.71, 41.0], [1.31, 7.17, 41.12], [1.31, 5.72, 39.03], [1.31, 2.78, 39.03], [3.28, 4.25, 39.04], [3.28, 2.79, 37.03], [3.25, 5.69, 37.03], [1.3, 7.15, 37.03], [1.28, 5.67, 35.06], [1.32, 2.77, 35.05], [3.26, 4.21, 34.97], [3.28, 2.62, 33.1], [3.28, 5.7, 33.04], [1.33, 7.21, 33.18]], "largest_force_eV_per_A": 0.041}, "notes_on_the_results": {"warnings": ["Alone, the slab of BaCu₄S₃ has states deep in its gap, as a face that isn't fully reconstructed does. Its bare levels, the dipole and the work may therefore be far from a real surface's, and so may the line-up where the crystals hardly bond.", "The Fermi level has reached r²SCAN's own valence band, whose carriers hold it back, so the barriers are less sure. The edges are read just behind the relaxed atoms.", "The joined cell has rearranged, moving an atom of Cu in BaCu₄S₃ by 2.0 Å, and another search could end elsewhere.", "The calculated cell of BaCu₄S₃ differs in shape from its measured one by over 5%, so the fit and the strains may not be the real crystal's."]}, "run_times": ["structure search with the learned potential PET-MAD and D3 (150 atoms): 474 s on 16 vCPUs (AMD EPYC).", "r²SCAN+rVV10 potentials and edges of a bulk crystal in our DFT code (16 atoms): 7 s on 16 vCPUs (AMD EPYC).", "HSE06 band edges of a bulk crystal in our DFT code (16 atoms): 11 s on 16 vCPUs (AMD EPYC).", "r²SCAN+rVV10 relaxation of a slab in our DFT code, 3 runs (54 to 150 atoms): 112 to 780 s each on 16 vCPUs (Intel Xeon).", "r²SCAN+rVV10 single point of a slab in our DFT code, 3 runs (54 to 150 atoms): 80 to 562 s each on 16 vCPUs (Intel Xeon)."]}